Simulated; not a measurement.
{"property": "binding of a point defect to a dislocation", "host": "SiC", "host_structure": "4H", "dislocation": "threading edge (a-type) dislocation", "burgers_vector": "1/3⟨11-20⟩, 3.08 Å long", "line": "[0001]", "glide_plane": "{1-100}", "form": "a bonding from a further search", "defect": "Ni in place of Si", "series": ["Substitutes for Si, and its vacancy, at the threading edge (a-type) dislocation in 4H-SiC, by defect", "Ni in place of Si at the dislocations of 4H-SiC, by dislocation"], "definition": "The defect's energy in the perfect crystal less that at its best place found at the core, each over the same cell without it, so that a positive value means attraction. The defect is defined by the atoms added and removed, and may take any shape. The main value has the Fermi level at the middle of each method's own gap, and on each side the charge that HSE06 makes stable there, among those found. The cores' own bands keep their filling.", "cell": "A periodic cell of 480 atoms, 10.1 Å long along the line, has two straight dislocations of opposite sign. Each lies 14 Å from the nearest other, and the cell was strained to cancel its mean stress, except along the line. One dislocation takes the defect.", "method": "Plane-wave PAW DFT in our DFT code, at 0 K, with no vibrations or spin–orbit coupling. Every run has a cutoff of 330 eV (the middle of its fade, and below the program's default for many elements) and Gaussian smearing of 0.01 eV. r²SCAN relaxed the structures, at its own lattice. The values in HSE06 and a dielectric-dependent r²SCAN hybrid (15.1% exact exchange, which is 1/ε∞ in r²SCAN) are single points on those. Each supercell's energy follows our DFT code's search for lower electronic states, magnetic ones included. The reference is a perfect supercell of 480 atoms with the same length along the line. Forces are under 0.02 eV/Å, at the k-point (¼, ¼, ¼). Charged cells have Kumagai and Oba's correction, with r²SCAN's static permittivity (a mean of 10.0), and the two cells are aligned by the potential at the atoms farthest from the cores. A charge counts only where our own test finds its carriers bound to the defect, and not spread through the cell or along a core. A carrier that only a hybrid's own relaxation would trap is missed.", "search": "At the core the learned potential PET-OMat made 74 relaxations, from unlike sites and from random leaps. At each charge of the main search another learned potential relaxed 54 starts. DFT relaxed 21 structures: the lowest of those and some sites picked for their strain or bonding, and at other charges its own lowest and some with a bond opened. The perfect crystal was searched likewise, with 12 in DFT. At the charge 0 at the core, HSE06 was also run on a structure of higher spin (3 C + 2 Si at 1.84–2.30 Å, 0.4 Å from the core's middle), which in r²SCAN has 2 μB and lies 0.10 eV above the best. Each hybrid that ran at that charge takes the lower of the two, which in HSE06 is that structure.", "known_errors": "This kind of calculation missed its small check against measurements. In Si, r²SCAN binds neutral O 44% and neutral B 90% more strongly than measured, and neutral Au 53% more weakly, though measurements average over sites. A weaker check of sites, mostly against images of nitride alloys, passed with 9 of 10: in eight cases in GaN, AlN and diamond (four from one experiment) r²SCAN puts the solute on the observed side of the core, as its size alone would, and in GaN it picks the dislocation that gathers more Al, but not the one that gathers more Mg. Binding energies in other hosts, and the charge levels, are unchecked. In 15 repeats, a cell with 1.8 times the atoms changed r²SCAN's binding by 0.025 eV (3%) on average, and by up to 0.08 eV (20%) for a charged dopant in GaAs. In 5, a longer line changed it by 0.016 eV (1%) on average. In 29 random cases, two searches from different seeds, one twice as wide and neither with exchanges of atoms, gave main values within 0.05 eV in 25. For a vacancy and an interstitial in SiC they differed by 0.6 and 0.7 eV (19 and 66%). In 6 cases the energy at some charge differed by over 0.1 eV, so the other charges and the levels are less sure. On 67 bindings in 14 semiconductors, r²SCAN in VASP differed by 0.024 eV (2%) on average, and at most by 0.18 eV (43%), for Cu in InP. That leaves out five in which VASP ended in another spin state, and those in which it gave no value. In 58 tests of r²SCAN, PBEsol and RPBE on small cells, these settings gave forces within 0.5% of those at 600 eV with the default cores.", "doubts": ["Some of these results are doubtful; see the notes after them."], "charge": {"at_the_core": -1, "in_the_perfect_crystal": -1}, "binding_energy_eV": {"r²SCAN": 2.53, "HSE06": 2.34, "dielectric-dependent r²SCAN hybrid": 2.41}, "agreement": "All find attraction. They span 0.19 eV, or 8% of their mean size.", "by_charge": {"+2": {"r²SCAN at the core": "3 C at 1.82–1.94 Å, 0.0 μB, but not stable while the clean core is neutral, so the core itself may hold these carriers", "r²SCAN in the perfect crystal": "4 C at 1.91–1.92 Å, 0.0 μB, and metastable, as freeing carriers to a band gains 0.10 eV"}, "+1": {"r²SCAN at the core": "3 C at 1.83–1.94 Å, 1.0 μB, but not stable while the clean core is neutral, so the core itself may hold these carriers", "r²SCAN in the perfect crystal": "4 C at 1.92–1.94 Å, 1.0 μB"}, "0": {"r²SCAN at the core": "3 C + 2 Si at 1.82–2.39 Å, 0.0 μB", "r²SCAN in the perfect crystal": "4 C at 1.95–1.96 Å, 2.0 μB", "binding_eV": {"r²SCAN": 2.74, "HSE06": 2.89}}, "−1": {"r²SCAN at the core": "3 C + 2 Si at 1.84–2.36 Å, 1.0 μB", "r²SCAN in the perfect crystal": "4 C at 1.97–1.98 Å, 3.0 μB", "binding_eV": {"r²SCAN": 2.53, "HSE06": 2.34}}, "−2": {"r²SCAN at the core": "3 C + 2 Si at 1.86–2.35 Å, 2.0 μB, but not stable while the clean core is neutral, so the core itself may hold these carriers", "r²SCAN in the perfect crystal": "4 C at 1.99–2.01 Å, 2.0 μB"}, "−3": {"r²SCAN at the core": "not calculated", "r²SCAN in the perfect crystal": "4 C at 2.00–2.03 Å, 1.0 μB, and metastable, as freeing carriers to a band gains 0.50 eV"}}, "charge_levels": {"about": "Transitions between the charges that count, in eV above the perfect crystal's valence edge, so with no shallow, hydrogen-like ones. HSE06 has only the charges that r²SCAN makes stable, or nearly so, in or near its gap, at the core or in the crystal. The core's are given only within the window in which the clean core stays neutral, as judged by the clean array's bands and by opening or forming a bond to trap two carriers, with like trials of one. Here it's narrowed by a deeper trap, which separate runs found by relaxing a guest's charged form without the guest.", "r²SCAN": {"crystal's_gap": 2.61, "in_the_perfect_crystal": {"+1/0": 0.34, "0/−1": 0.76, "−1/−2": 2.15}, "window": [0.69, 1.22], "at_the_core": {"0/−1": 0.98}, "binding_eV_with_the_Fermi_level_at_the_window's_ends": [2.74, 2.53]}, "HSE06": {"crystal's_gap": 3.14, "in_the_perfect_crystal": {"+1/0": 0.43, "0/−1": 0.82, "−1/−2": 2.29}, "window": [0.97, 1.71], "at_the_core": {"0/−1": 1.37}, "binding_eV_with_the_Fermi_level_at_the_window's_ends": [2.74, 2.34]}}, "by_place": {"about": "r²SCAN's binding at each unlike place that it relaxed, with the charge 0 there and in the perfect crystal. The crystal has hexagonal and cubic sites, and the reference is the lower, so a place of the other sort includes their difference.", "columns": ["x from the core's middle (Å)", "y", "the clean site's volume (% over the crystal's)", "nearest atoms", "binding (eV)"], "rows": [[-0.2, -0.1, 36.3, "3 C + 2 Si at 1.82–2.39 Å, with 0 μB, for 2 in the crystal", 2.74], [-0.3, 0.3, 14.7, "3 C + 2 Si at 1.84–2.30 Å", 2.64], [0.7, -0.6, 36.3, "3 C + 1 Si at 1.85–2.41 Å, with 0 μB, for 2 in the crystal", 2.62], [0.3, 1.6, 14.7, "3 C at 1.91–1.96 Å", 2.5], [1.6, 1.1, 13.6, "3 C + 1 Si at 1.87–2.21 Å", 1.75], [-1.0, 2.8, -9.8, "4 C at 1.76–1.92 Å, with 0 μB, for 2 in the crystal", 1.08], [-5.7, 8.9, 0.4, "4 C at 1.92–1.96 Å", 0.1, "between the dislocations"]]}, "structures_in_r²SCAN": {"about": "Of the main states. Atoms are given in Å from the guest, with z along the line, and at the core y normal to {1-100}. The crystal's nearest neighbours are 1.89 Å apart. A Löwdin charge depends on its basis, and suits only a comparison of the two places.", "clean_core": {"period_ang": 10.08, "in_10.08_ang_of_line": {"rings_of_3_4_5_or_7_atoms": {"4": 1, "5": 2, "7": 2}, "atoms_without_their_four_usual_neighbours": {"C bonded to 1 C and 3 Si": 2, "C bonded to 3 Si": 3, "Si bonded to 3 C": 3, "Si bonded to 3 C and 1 Si": 2}}, "shortest_and_longest_bonds_ang": {"Si–C": [1.74, 2.07], "Si–Si": [2.21, 2.21], "C–C": [1.63, 1.63]}, "least_and_greatest_bond_angle_deg": [81, 135]}, "at_the_core": {"ang_from_the_core's_middle": 0.2, "side": "level with its middle", "clean_site's_Voronoi_volume_percent_over_the_crystal's": 36.3, "clean_site's_neighbours": {"C": 3}, "electron's_potential_energy_at_the_clean_site_over_the_far_atoms'_eV": -0.25, "nearest_atoms": "3 C + 2 Si at 1.84–2.36 Å", "ang_off_its_site": 1.72, "host_atoms_that_moved_over_0.3_bonds": 0, "Lowdin_charge_e": 0.86, "moment_added_to_the_cell_muB": 1.0, "guest's_Hirshfeld_moment_muB": 0.65, "charge_correction_eV": 0.07, "atoms": ["Ni 0.00 0.00 0.00", "C 1.18 -0.86 1.12", "C -1.66 0.18 -1.44", "C 0.47 1.97 0.89", "Si 0.50 2.09 -0.89", "Si -1.79 0.18 1.53", "Si -2.26 1.87 -0.93", "Si 0.73 -2.61 1.62", "C -2.35 1.88 0.97", "Si 2.83 0.01 1.59", "Si -3.02 -0.93 -0.89", "C 2.90 0.15 -1.55", "C 0.63 -2.87 -1.57"]}, "in_the_perfect_crystal": {"nearest_atoms": "4 C at 1.97–1.98 Å", "ang_off_its_site": 0.0, "host_atoms_that_moved_over_0.3_bonds": 0, "Lowdin_charge_e": 1.12, "moment_added_to_the_cell_muB": 3.0, "guest's_Hirshfeld_moment_muB": 1.58, "charge_correction_eV": 0.08, "atoms": ["Ni 0.00 0.00 0.00", "C 1.61 -0.93 -0.66", "C -1.61 -0.93 -0.66", "C 0.00 1.86 -0.66", "C 0.00 0.00 1.98", "Si 3.07 -0.01 0.00", "Si -3.07 -0.01 0.00", "Si 1.53 2.66 0.00", "Si 1.54 -2.66 0.00", "Si -1.53 2.66 0.00", "Si -1.54 -2.66 0.00", "Si -1.54 -0.89 -2.50", "Si 1.54 -0.89 -2.50", "Si 0.00 1.78 -2.50", "Si -1.53 -0.88 2.52", "Si 1.53 -0.88 2.52", "Si 0.00 1.77 2.52"]}}, "notes_on_the_results": {"doubts": ["In r²SCAN the clean cell would itself take up charge at that Fermi level, so the neutral line isn't the true reference there.", "The cell's two cores are bonded differently, and the defect's has more dangling bonds than the other, so a better rebuilt core would probably bind less."]}, "run_times": ["r²SCAN relaxation of the host alone in the dipole's cell, with a search for lower electronic states, in our DFT code (480 atoms): 604 s on 16 vCPUs (AMD EPYC).", "a search of a defect's sites and shapes, with the learned potential PET-OMat, 2 runs (480 atoms): 133 to 195 s each on 16 vCPUs (Intel Xeon).", "r²SCAN relaxation of the defect in the dipole's cell, with a search for lower electronic states, in our DFT code, 21 runs (480 atoms): 27 to 103 s each on one H100.", "relaxations with a learned potential, and not DFT, 11 runs (480 atoms): 5 to 13 s each on one shared H100.", "r²SCAN relaxation of the host after the guest has left, in the dipole's cell, with a search for lower electronic states, in our DFT code, 8 runs (480 atoms): 19 to 50 s each on one H100.", "HSE06 single point of the defect in the dipole's cell, with a search for lower electronic states, in our DFT code, 6 runs (480 atoms): 34 to 51 s each on one H100.", "HSE06 single point of the host alone in the dipole's cell, with a search for lower electronic states, in our DFT code (480 atoms): 24 s on one H200.", "r²SCAN relaxation of carriers that the clean core traps, in the dipole's cell, with a search for lower electronic states, in our DFT code, 13 runs (480 atoms): 650 to 3,974 s each on 16 vCPUs (AMD EPYC, Intel Xeon).", "HSE06 single point of carriers that the clean core traps, in the dipole's cell, with a search for lower electronic states, in our DFT code, 2 runs (480 atoms): 26 to 27 s each on one H200.", "HSE06 single point of carriers that the clean core traps, in the dipole's cell, with a search for lower electronic states, in our DFT code, 4 runs (480 atoms): 965 to 1,802 s each on 16 vCPUs (AMD EPYC, AMD EPYC 9755, Intel Xeon).", "r²SCAN relaxation of the host after the guest has left, in the dipole's cell, with a search for lower electronic states, in our DFT code (480 atoms): 831 s on 16 vCPUs (Intel Xeon).", "dielectric-dependent r²SCAN hybrid single point of the defect in the dipole's cell, with a search for lower electronic states, in our DFT code (480 atoms): 43 s on one H100.", "dielectric-dependent r²SCAN hybrid single point of the host alone in the dipole's cell, with a search for lower electronic states, in our DFT code (480 atoms): 31 s on one H200.", "r²SCAN relaxation of the host alone in the perfect supercell, with a search for lower electronic states, in our DFT code (480 atoms): 204 s on 16 vCPUs (AMD EPYC).", "r²SCAN relaxation of the defect in the perfect supercell, with a search for lower electronic states, in our DFT code, 12 runs (480 atoms): 25 to 53 s each on one H100.", "HSE06 single point of the defect in the perfect supercell, with a search for lower electronic states, in our DFT code, 5 runs (480 atoms): 29 to 69 s each on one H100.", "HSE06 single point of the host alone in the perfect supercell, with a search for lower electronic states, in our DFT code (480 atoms): 27 s on one H100.", "dielectric-dependent r²SCAN hybrid single point of the defect in the perfect supercell, with a search for lower electronic states, in our DFT code (480 atoms): 36 s on one H100.", "dielectric-dependent r²SCAN hybrid single point of the host alone in the perfect supercell, with a search for lower electronic states, in our DFT code (480 atoms): 33 s on one H100."]}